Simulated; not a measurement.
{"formula": "LiCuO", "space_group": "I4/mmm", "property": "point defect", "of": {"defect": "C on O's site"}, "method": {"name": "r²SCAN supercell at one k-point, searched from several starting structures in PBEsol, corrected for its size, and set against HSE06's band edges", "program": "VASP 6.6.1, with our DFT code for the band edges and the permittivity, and pydefect 0.10.1 for the correction", "known_error": "Twenty-four acceptors' levels were 0.26 eV from measured ones on average, and mostly too deep; formation energies were 0.5 eV off for Schottky and Frenkel pairs, nearly all in halides, and a like calculation of neutral oxygen vacancies was 0.8 eV off."}, "notes": ["Charges from +2 to −2 were calculated, in a supercell of 96 atoms whose images lie 11.4 Å apart. There, at one mean-value k-point, away from Γ, VASP relaxed 14 defect structures with PBEsol, and then, with r²SCAN, the best at each charge that the defect held. A relaxation stops, often at its first step in the second functional, once it is predicted to gain under 4 meV more in the first or 8 meV in the second, and that gain is counted. One that runs out of steps may have up to 50 meV left. The size correction (after Kumagai and Oba) uses a static permittivity of 6.4 to 8.6 by axis.", "O₂ is taken as no richer than at 1000 K and 1 bar, and all else is at 0 K.", "The remaining notes are on the crystal's structure and ground state.", "r²SCAN puts Cu's and Ag's filled d levels too high, so such a compound's gap is typically 0.8 to 1.5 eV too narrow, and can close."], "caution": "Some of these results are doubtful; see the notes after them.", "structure": {"cell": {"a": 8.394, "c": 3.824}, "sites": [["Li", "8i", 0.3518, 0, 0], ["Cu", "8h", 0.3412, 0.3412, 0], ["O", "8j", 0.1904, 0.5, 0]], "relaxed_in": "r²SCAN", "starting_structure": "a measured one from the Crystallography Open Database"}, "values": {"host_band_gap_eV": 2.29, "stable_charges": [0, -1], "transition_levels": [{"charges": "0/-1", "above_valence_band_eV": 1.28, "below_conduction_band_eV": 1.01}], "formation_energy_with_fermi_level_at_valence_band_top_eV": {"+2": 8.53, "+1": 7.85, "0": 7.55, "-1": 8.83, "-2": 11.33}, "formation_energy_with_fermi_level_in_mid_gap_eV": 7.55, "growth_for_these_energies": {"favours_the_defect": "most", "chemical_potentials_from_elements_at_0_K_eV": {"C": -2.46, "O": -1.87}, "in_equilibrium_with": ["elemental Cu", "solid Li₂O from the Materials Project", "solid Li₂CO₃ from the Materials Project"]}, "unpaired_electrons": {"0": 2, "-1": 1}, "capture_of_a_carrier": {"charge_before": -1, "captures": "hole", "zero_phonon_line_eV": 1.28, "relaxation_energy_eV": 0.21, "mean_phonon_energy_meV": 44, "huang_rhys_factor": 4.8, "classical_barrier_to_nonradiative_capture_eV": 1.37, "emission_peak_if_radiative_eV": 1.07, "emission_width_at_300_K_eV": 0.27}}, "ground_state": {"method": "r²SCAN", "program": "our DFT code", "energy_above_hull_meV_per_atom": 0, "magnetic_order": "none"}, "notes_on_the_results": {"notes": ["Aligned by the mean electrostatic potential, HSE06's valence-band top lies 0.66 eV below r²SCAN's, and its conduction-band bottom 0.11 eV above r²SCAN's, whose gap is 1.52 eV with the supercell's settings. Unless it is said below, a deep level stays put while those edges move, so its depth changes by that edge's shift.", "No positive state was found to be stable in the gap (though the crossing (+1/0) lies only 0.31 eV inside the valence band).", "At a charge of −1, with one unpaired electron and 38% of the atoms' spin on one C, it has 2 Cu at 1.80 Å and 4 Li at 2.04 to 2.11 Å, where O had 2 Cu at 1.84 Å and 4 Li at 1.94 to 2.03 Å. At a charge of 0, with two unpaired electrons and 56% of the atoms' spin on one C and two Cu, it has 2 Cu at 1.81 Å and 4 Li at 2.06 to 2.13 Å, where O had 2 Cu at 1.84 Å and 4 Li at 1.94 to 2.03 Å.", "At a charge of −1 the defect can capture a hole from the valence-band top, which frees 1.28 eV. The atoms then move, by 1.4 amu^½ Å in mass-weighted distance, and give 0.21 eV to phonons, so the emission peaks at 1.07 eV. Of that relaxation, 0.10 eV is the correction for the cell's size, mostly for the ions' polarisation beyond it. The motion and its forces are only those within the cell. By the forces that set off that motion, the phonons' mean energy is 44 meV, and so the Huang–Rhys factor is 4.8. That makes the band 0.23 eV wide at half its height in the cold, and 0.27 eV at 300 K. The two states' parabolas cross 1.4 eV up, which is the classical barrier to capture without light. Any error in HSE06's gap passes into these energies. Stiff modes rule the phonons' mean energy, so the Huang–Rhys factor is a lower bound. In our tests in GaN, this method's emission peaks were 0.15 to 0.9 eV too low.", "These further numbers aren't settled. At a charge of −1 the search for a trapped hole found one that is bound by 2.09 eV, but only 20% of it lies on its leading atom. The distortion that traps the hole costs 0.19 eV, so that its light would peak at 0.01 eV.", "At a charge of +2 and +1, where it isn't stable, the last carriers may be the band's own, which only so small a cell holds near the defect. Each charge's spin was chosen at a k-point that splits degenerate levels, and in PBEsol unless another came close there, so a higher one may be the true one. Only the nearest neighbours are listed, so longer bonds may be left out."]}, "run_times": {"this_property": ["Our DFT code, r²SCAN single point (12 atoms, 81 k-points): 9 s on 4 vCPUs (AMD EPYC).", "Our DFT code, HSE06 single point with band energies (12 atoms, 192 k-points, bands at 2 k-points): 51 s on 16 vCPUs (AMD EPYC).", "Our DFT code, r²SCAN single point with band energies (12 atoms, 192 k-points, bands at 4 k-points): 8 s on 4 vCPUs (AMD EPYC).", "Our DFT code, r²SCAN DFPT Γ-point phonons, permittivity and Born charges with their ground state (12 atoms, 160 k-points, further k-points of its own for the field's response): 24 s on 16 vCPUs (AMD EPYC).", "pydefect, finite-size charge corrections, 20 runs: 2 to 5 s each on 4 vCPUs (AMD EPYC), summing to 67 s.", "Its runs, timed or not, include those on the perfect crystal, and any on an element, but not those behind its hull of competing phases."]}}